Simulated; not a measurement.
{"material": "amorphous SiO₂/largely crystalline HfO₂ with an oxide layer of 75% U and 25% Yb", "family": "dipole layers between amorphous silica and largely crystalline hafnia", "design": {"dopant": "U", "codopant": "Yb", "share": 25}, "added_cations_1e14_per_cm2": {"U": 5.44, "Yb": 1.81}, "method": "Learned potentials made this structure. NEP89 quenched the two films, and PET-MAD relaxed them, and then, with every mass set to 25 u, melted the middle of the stack at 5000 K, held it at 3200 K for 4.5 ps, cooled it to 1400 K in 9 ps and then to 100 K, and relaxed it. r²SCAN in VASP at 420 eV (PAW, Γ point, dipole correction) then relaxed it for up to 12 steps, towards 0.12 eV/Å. Atoms tagged 0 stayed where the potentials put them, and those tagged 2 moved as one body. A threshold shift is the vacuum step of a blank, which is the same stack with a layer of HfO₂, less this stack's. The learned potential is poor for open 4f shells, so it melted Lu in place of Yb, and only the DFT relaxation tells the two apart. There Yb is trivalent, with its 4f electrons held in the core, so their levels are left out of the gap. Our DFT code has no PAW file of Eu, Gd or Yb with 4f in the core, so VASP calculated these cells. The undoped ones are our DFT code's.", "check_against_measurements": "This method missed its check: for six elements, differences between mean shifts were 0.32 V off, where 0.25 was allowed and predicting no change gives 0.44. That supports a large change's direction, and not its size. The other quantities are unchecked. No measured shift was compared for U. No measured shift was compared for Yb.", "limits": "There is no silicon channel, gate metal or fixed charge, and the layer was put at the interface by hand. The potentials have no explicit long-range electrostatics. PET-MAD's energies favour large dipoles more than r²SCAN's do, so it probably exaggerates differences between layers. The slab's free faces can set its gap. The melt's height is fixed by an assumed volume for each oxide, which the added thickness mostly repeats.", "note": "This is one small glass. Its step scatters from glass to glass by 0.6 to 1.2 V, depending on the layer, so only the mean of many is a prediction. A state's shares are of its weight inside VASP's PAW spheres, and another division would give other shares.", "zero_of_the_shifts": "The blank only adds HfO₂ to HfO₂, which should shift nothing, yet its vacuum step lies 0.26 ± 0.05 V from that of the stack with no layer, for an unknown cause. So the zero of these shifts is unsure by about that much, and those from the blank were mostly more negative than the measured ones. This layer's mean shift is negative from the blank and positive from the stack with no layer, so the calculation doesn't show which way it moves a threshold.", "threshold_shift_of_all_cells_V": {"mean": -0.079, "standard_error": 0.065, "cells": 127, "mean_from_the_stack_with_no_layer": 0.186}, "r2SCAN": {"vacuum_step_hafnia_less_silica_eV": -0.836, "slab_gap_eV": 1.025, "highest_filled_state_shares": {"Si": 0.0, "O": 0.88, "Hf": 0.0, "U": 0.01, "Yb": 0.11}, "lowest_empty_state_shares": {"Si": 0.0, "O": 0.04, "Hf": 0.0, "U": 0.96, "Yb": 0.0}, "threshold_shift_V": -0.43, "largest_force_left_eV_per_angstrom": 0.09, "dopants": {"U": {"effective_coordination_number": 4.9, "oxygen_bond_angstrom": 2.042, "share_of_its_oxygens_on_Si": 0.18, "share_of_its_oxygens_on_Hf": 0.54}, "Yb": {"effective_coordination_number": 4.94, "oxygen_bond_angstrom": 2.163, "share_of_its_oxygens_on_Si": 0.55, "share_of_its_oxygens_on_Hf": 0.27}}, "Si_O_Si_bridges": 43, "oxygens_on_one_Si": 10, "O_O_bonds": 0}, "structure_from_the_learned_potentials": {"cell_angstrom": [10.5, 10.5, 30.0], "elements": "Si O Si O O O O O O Si O O Si O O O Si O O O Si O O O Si O O O O O Si O Si Si Si Si Si Si O O O O O Si Si O O O Si O O Si O Si Si O O Si O Si O O O O Si O O O O O Si O O O O Hf O O O O Hf O O Hf O Hf Hf O O O O O Hf O Hf O Hf O Hf Hf Hf O Hf O Hf O Hf O Hf O O Hf O O Hf O Hf O O O O O O Hf Hf Hf Hf O O O O Hf O O O O O O O O O Hf O O O O O O U O O U U O O Yb O O O Yb O O O O O O O O O U U U O", "tags": "11010110011110111000000011111010111100011100100100101001100110111001000112222112122212121111211211121212221122211211221112111221122222221111221211111111111111111111111111111", "positions_angstrom": [[10.489, 2.454, 12.401], [5.774, 6.426, 19.087], [9.562, 9.841, 6.387], [0.067, 7.134, 11.765], [8.583, 8.67, 5.779], [9.97, 3.466, 11.203], [0.994, 1.24, 11.986], [3.155, 3.699, 7.942], [9.185, 4.072, 5.683], [4.042, 6.646, 10.81], [2.469, 10.22, 10.302], [1.363, 9.204, 12.511], [7.79, 7.517, 9.508], [2.905, 9.26, 7.675], [3.954, 8.059, 9.966], [5.895, 3.772, 9.661], [2.703, 8.911, 9.321], [1.441, 1.63, 7.378], [7.373, 2.01, 5.862], [2.531, 6.176, 7.392], [7.741, 3.559, 6.314], [5.068, 5.57, 7.672], [2.299, 7.861, 5.452], [6.284, 1.317, 8.134], [2.066, 0.004, 11.881], [1.305, 3.049, 9.646], [9.365, 7.876, 9.532], [5.506, 6.031, 11.087], [7.634, 10.282, 16.29], [8.574, 0.166, 7.404], [6.875, 8.498, 12.336], [7.752, 3.458, 7.969], [4.419, 9.643, 13.599], [6.843, 2.59, 9.033], [6.595, 4.992, 10.538], [7.609, 2.607, 11.902], [7.122, 0.737, 6.877], [2.515, 6.272, 5.775], [0.587, 4.054, 7.398], [3.403, 0.225, 12.818], [5.779, 4.577, 15.101], [3.386, 5.568, 9.771], [2.121, 0.061, 5.474], [1.067, 1.28, 5.809], [0.468, 8.003, 13.103], [4.037, 5.784, 5.298], [10.129, 0.573, 5.475], [1.418, 7.949, 9.542], [3.575, 5.255, 8.227], [0.416, 9.106, 6.899], [7.38, 4.215, 11.743], [7.108, 8.424, 6.478], [6.492, 2.133, 13.012], [5.492, 5.781, 6.112], [1.964, 9.177, 6.349], [7.057, 8.245, 10.72], [5.413, 0.031, 14.554], [1.657, 3.068, 8.114], [7.347, 8.009, 8.038], [0.581, 4.276, 10.397], [7.61, 5.897, 9.653], [6.373, 9.893, 6.319], [5.258, 8.844, 12.478], [0.142, 5.608, 9.641], [0.155, 7.168, 10.143], [0.985, 2.749, 5.1], [1.237, 5.369, 5.227], [7.543, 1.979, 10.385], [6.233, 7.219, 5.846], [6.572, 4.59, 5.786], [0.334, 4.105, 5.797], [7.7, 9.812, 12.723], [2.556, 4.624, 18.937], [2.221, 8.203, 23.079], [0.458, 3.27, 24.895], [3.97, 7.09, 23.366], [5.715, 5.683, 22.88], [10.308, 4.192, 17.996], [2.449, 2.114, 18.394], [7.474, 0.463, 24.831], [2.086, 5.668, 20.799], [3.966, 3.274, 24.893], [0.464, 0.461, 24.837], [3.964, 1.839, 23.368], [7.367, 6.859, 21.2], [0.47, 7.087, 23.373], [7.322, 2.761, 19.372], [7.462, 3.273, 24.89], [4.037, 6.837, 21.066], [7.767, 4.318, 20.589], [0.48, 4.443, 20.678], [7.347, 4.089, 17.661], [9.212, 4.422, 24.468], [5.572, 3.784, 19.547], [5.674, 5.389, 20.83], [2.208, 0.426, 22.883], [7.253, 8.01, 19.388], [2.123, 7.164, 19.287], [4.124, 8.013, 19.161], [2.212, 4.422, 24.468], [5.617, 0.102, 16.991], [5.714, 2.954, 23.073], [9.366, 5.581, 20.809], [3.962, 5.714, 24.834], [0.46, 1.836, 23.366], [3.976, 8.522, 24.894], [5.698, 0.342, 20.728], [0.453, 6.9, 21.304], [5.715, 4.424, 24.462], [7.469, 8.522, 24.892], [5.72, 8.206, 23.071], [2.672, 7.373, 15.709], [1.34, 6.916, 14.021], [9.213, 5.682, 22.887], [3.833, 2.873, 19.706], [3.619, 8.599, 14.535], [9.223, 9.675, 24.464], [9.223, 8.204, 23.079], [0.331, 9.538, 18.847], [5.681, 1.264, 18.843], [3.313, 6.544, 12.245], [0.474, 8.519, 24.9], [0.907, 3.41, 15.856], [9.175, 10.414, 17.636], [2.073, 0.127, 17.77], [7.465, 1.838, 23.362], [5.723, 9.672, 24.463], [3.247, 9.744, 19.223], [3.276, 2.688, 15.485], [5.717, 0.43, 22.88], [7.461, 5.715, 24.84], [7.47, 7.09, 23.367], [3.966, 0.463, 24.836], [2.211, 2.95, 23.083], [9.218, 0.429, 22.876], [2.206, 5.678, 22.884], [3.883, 3.585, 13.009], [3.017, 5.341, 15.115], [4.103, 1.529, 21.139], [7.258, 7.286, 13.325], [0.464, 5.711, 24.845], [2.221, 9.672, 24.468], [6.922, 6.779, 16.594], [9.212, 2.957, 23.074], [9.103, 5.202, 15.526], [5.996, 1.992, 15.978], [3.735, 4.306, 21.106], [9.823, 8.455, 14.085], [0.406, 7.649, 18.18], [3.706, 0.19, 16.68], [8.642, 1.848, 18.169], [1.956, 4.012, 17.221], [2.285, 4.992, 13.305], [8.94, 1.946, 12.698], [1.213, 6.173, 16.907], [7.589, 0.595, 14.262], [1.764, 8.721, 16.86], [9.073, 6.833, 19.201], [3.994, 6.97, 17.189], [8.442, 7.176, 15.007], [9.459, 8.302, 16.961], [7.229, 1.593, 21.078], [4.328, 4.082, 17.32], [8.588, 2.365, 15.211], [1.689, 4.747, 11.473], [8.093, 9.743, 19.243], [5.741, 8.865, 17.99], [5.681, 8.888, 20.458], [0.329, 0.784, 16.938], [4.89, 2.655, 14.509], [5.684, 5.404, 16.969], [9.173, 3.497, 16.566], [0.768, 3.406, 13.446]]}, "structure_after_r2SCAN": {"cell_angstrom": [10.5, 10.5, 30.0], "elements": "Si O Si O O O O O O Si O O Si O O O Si O O O Si O O O Si O O O O O Si O Si Si Si Si Si Si O O O O O Si Si O O O Si O O Si O Si Si O O Si O Si O O O O Si O O O O O Si O O O O Hf O O O O Hf O O Hf O Hf Hf O O O O O Hf O Hf O Hf O Hf Hf Hf O Hf O Hf O Hf O Hf O O Hf O O Hf O Hf O O O O O O Hf Hf Hf Hf O O O O Hf O O O O O O O O O Hf O O O O O O U O O U U O O Yb O O O Yb O O O O O O O O O U U U O", "tags": "11010110011110111000000011111010111100011100100100101001100110111001000112222112122212121111211211121212221122211211221112111221122222221111221211111111111111111111111111111", "positions_angstrom": [[10.44, 2.472, 12.308], [5.628, 6.606, 19.012], [9.562, 9.841, 6.387], [0.01, 7.176, 11.728], [8.583, 8.67, 5.779], [9.924, 3.5, 11.125], [0.903, 1.245, 11.862], [3.155, 3.699, 7.942], [9.185, 4.072, 5.683], [4.014, 6.652, 10.808], [2.47, 10.263, 10.249], [1.344, 9.242, 12.437], [7.776, 7.569, 9.516], [2.905, 9.26, 7.675], [3.928, 8.069, 9.981], [5.884, 3.811, 9.64], [2.7, 8.929, 9.308], [1.441, 1.63, 7.378], [7.373, 2.01, 5.862], [2.531, 6.176, 7.392], [7.741, 3.559, 6.314], [5.068, 5.57, 7.672], [2.299, 7.861, 5.452], [6.284, 1.317, 8.134], [2.019, 0.056, 11.804], [1.335, 3.118, 9.658], [9.342, 7.957, 9.527], [5.486, 6.063, 11.08], [7.52, 10.474, 16.276], [8.574, 0.166, 7.404], [6.81, 8.629, 12.303], [7.752, 3.458, 7.969], [4.355, 9.789, 13.553], [6.821, 2.607, 9.023], [6.58, 5.037, 10.517], [7.56, 2.667, 11.887], [7.122, 0.737, 6.877], [2.515, 6.272, 5.775], [0.587, 4.054, 7.398], [3.323, 0.342, 12.77], [5.644, 4.68, 15.083], [3.368, 5.569, 9.773], [2.121, 0.061, 5.474], [1.067, 1.28, 5.809], [0.418, 8.071, 13.032], [4.037, 5.784, 5.298], [10.129, 0.573, 5.475], [1.409, 7.979, 9.535], [3.575, 5.255, 8.227], [0.416, 9.106, 6.899], [7.377, 4.274, 11.722], [7.108, 8.424, 6.478], [6.422, 2.242, 13.001], [5.492, 5.781, 6.112], [1.964, 9.177, 6.349], [7.018, 8.312, 10.708], [5.347, 0.197, 14.5], [1.657, 3.068, 8.114], [7.347, 8.009, 8.038], [0.55, 4.337, 10.361], [7.605, 5.949, 9.66], [6.373, 9.893, 6.319], [5.194, 8.978, 12.44], [0.106, 5.66, 9.592], [0.126, 7.217, 10.103], [0.985, 2.749, 5.1], [1.237, 5.369, 5.227], [7.492, 2.004, 10.391], [6.233, 7.219, 5.846], [6.572, 4.59, 5.786], [0.334, 4.105, 5.797], [7.63, 9.954, 12.674], [2.373, 4.86, 18.89], [2.015, 8.424, 22.985], [0.252, 3.491, 24.8], [3.764, 7.31, 23.271], [5.51, 5.904, 22.786], [10.291, 4.337, 17.922], [2.301, 2.365, 18.259], [7.268, 0.684, 24.736], [1.885, 5.901, 20.729], [3.76, 3.495, 24.798], [0.259, 0.682, 24.742], [3.758, 2.059, 23.273], [7.2, 7.066, 21.096], [0.264, 7.308, 23.278], [7.167, 2.93, 19.349], [7.256, 3.493, 24.796], [3.872, 7.069, 20.957], [7.632, 4.511, 20.506], [0.298, 4.692, 20.594], [7.227, 4.269, 17.61], [9.006, 4.643, 24.373], [5.438, 3.955, 19.555], [5.506, 5.596, 20.771], [2.002, 0.647, 22.788], [7.108, 8.202, 19.293], [1.97, 7.409, 19.211], [3.992, 8.231, 19.1], [2.006, 4.642, 24.373], [5.51, 0.275, 16.967], [5.508, 3.175, 22.978], [9.178, 5.811, 20.735], [3.757, 5.934, 24.739], [0.254, 2.057, 23.271], [3.77, 8.742, 24.8], [5.463, 0.558, 20.672], [0.26, 7.139, 21.192], [5.509, 4.644, 24.367], [7.264, 8.743, 24.798], [5.515, 8.427, 22.976], [2.57, 7.561, 15.663], [1.305, 7.007, 13.969], [9.007, 5.903, 22.792], [3.645, 3.169, 19.632], [3.557, 8.757, 14.506], [9.017, 9.895, 24.369], [9.018, 8.425, 22.984], [0.244, 9.781, 18.754], [5.613, 1.412, 18.763], [3.283, 6.547, 12.258], [0.269, 8.74, 24.805], [0.743, 3.726, 15.723], [9.067, 10.644, 17.596], [1.978, 0.363, 17.669], [7.259, 2.059, 23.267], [5.517, 9.892, 24.368], [3.144, 9.98, 19.131], [3.125, 2.933, 15.378], [5.512, 0.65, 22.786], [7.255, 5.936, 24.745], [7.264, 7.31, 23.272], [3.761, 0.684, 24.741], [2.005, 3.171, 22.988], [9.013, 0.65, 22.781], [2.0, 5.899, 22.79], [3.831, 3.768, 12.973], [2.953, 5.52, 15.125], [3.904, 1.787, 21.023], [7.173, 7.44, 13.33], [0.258, 5.932, 24.75], [2.015, 9.893, 24.373], [6.804, 6.943, 16.545], [9.006, 3.177, 22.979], [8.957, 5.329, 15.477], [5.867, 2.16, 15.966], [3.562, 4.564, 21.034], [9.78, 8.532, 14.022], [0.275, 7.874, 18.131], [3.608, 0.432, 16.59], [8.531, 2.058, 18.135], [1.86, 4.253, 17.114], [2.207, 5.052, 13.323], [8.893, 2.012, 12.67], [1.076, 6.414, 16.833], [7.524, 0.72, 14.236], [1.675, 8.932, 16.801], [8.92, 7.013, 19.078], [3.877, 7.105, 17.131], [8.358, 7.327, 15.003], [9.369, 8.529, 16.879], [7.018, 1.783, 21.013], [4.209, 4.224, 17.369], [8.457, 2.503, 15.176], [1.594, 4.873, 11.483], [8.031, 9.878, 19.151], [5.606, 9.021, 17.893], [5.539, 9.112, 20.337], [0.209, 1.013, 16.844], [4.808, 2.793, 14.474], [5.567, 5.565, 16.959], [9.07, 3.637, 16.531], [0.772, 3.39, 13.341]]}, "run_times": ["melt and quench of 2 cells with the learned potential PET-MAD, 64 runs (173 atoms): 2,969 to 5,810 s each on 4 vCPUs (AMD EPYC, Intel Xeon).", "r²SCAN relaxation in VASP, 127 runs (173 atoms): 1,730 to 6,597 s each on 16 vCPUs (AMD EPYC, Intel Xeon).", "HSE06 single point in VASP, 4 runs (173 atoms): 1,782 to 3,195 s each on 16 vCPUs (AMD EPYC, Intel Xeon).", "r²SCAN relaxation in VASP, with no result as it passed its time limit: 24,004 s on 16 vCPUs (Intel Xeon)."]}